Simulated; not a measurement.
{"formula": "PtS2", "space_group": "P-3m1", "property": "point defect", "of": {"defect": "interstitial S"}, "method": {"name": "HSE06 supercell at one k-point, with the atoms held where r²SCAN+rVV10 left them after a search in PBEsol, and corrected for its size", "program": "VASP 6.6.1, with our DFT code for the band gap and the permittivities, and pydefect 0.10.1 for the correction", "known_error": "This sort of defect wasn't checked systematically, but donors' levels deeper than 0.1 eV were 0.3 eV from measured ones on average, and anion vacancies' 0.5 eV."}, "notes": ["Charges from 0 to −2 were calculated, in a supercell of 54 atoms whose images lie 10.7 Å apart. There, at one mean-value k-point, away from Γ, VASP relaxed ten defect structures with PBEsol, and then, with r²SCAN+rVV10, the best at each charge that the defect held. A relaxation stops, often at its first step in the second functional, once it is predicted to gain under 4 meV more in the first or 8 meV in the second, and that gain is counted. One that runs out of steps may have up to 50 meV left. The size correction (after Kumagai and Oba) uses a static permittivity of 9.9 to 19.4 by axis.", "Only the nearest neighbours are listed, so longer bonds may be left out."], "caution": "The crystal's structure or ground state is in some doubt; see the notes after the results.", "structure": {"cell": {"a": 3.552, "c": 5.127}, "sites": [["Pt", "1a", 0, 0, 0], ["S", "2d", "1/3", "2/3", 0.2391]], "relaxed_in": "r²SCAN+rVV10", "starting_structure": "a measured one from the Crystallography Open Database"}, "values": {"host_band_gap_eV": 1.22, "stable_charges": [0], "further_charges_may_be_stable": true, "transition_levels": []}, "ground_state": {"method": "r²SCAN+rVV10", "program": "our DFT code", "energy_above_hull_meV_per_atom": 0, "magnetic_order": "none"}, "notes_on_the_results": {"notes": ["VASP then ran HSE06 on one of the defect's structures and on the perfect cell, with the atoms held. Those are the states that were stable in r²SCAN or might become so, and the hybrid hasn't tested any other charge. The valence-band top is the perfect cell's highest level, moved by r²SCAN's step from its k-point to the true top, and the gap of 1.2 eV is HSE06's by our DFT code. These values leave out spin–orbit coupling, which widens the ground state's gap by 0.05 eV.", "The defect is neutral at every Fermi level, with no level found in the gap. No positive state was found to be stable in the gap. No negative state was found to be stable in the gap.", "Counting from the valence-band top, the study from r²SCAN+rVV10's energies, in the same gap, has no level in the gap.", "At a charge of 0, it has 1 S at 1.94 Å and 1 Pt at 2.24 Å.", "No run was made at a positive charge, since the search stops where PBEsol shows no level of the defect's own for more holes, so such a state isn't ruled out.", "The remaining notes are on the crystal's structure and ground state.", "At its size, the gap in r²SCAN+rVV10 is typically 20 to 40% too narrow, by our tests, and can be under half the real one."]}, "run_times": {"this_property": ["Our DFT code, r²SCAN single point, 2 runs (3 atoms): 2 s (240 k-points) and 7 s (864 k-points) on 4 vCPUs (Intel Xeon).", "Our DFT code, r²SCAN single point with band energies, 4 runs (3 atoms): from 2 s (384 k-points, bands at 4 k-points) to 11 s (450 k-points, bands at 232 k-points) on 4 vCPUs, summing to 23 s.", "Our DFT code, HSE06 single point with band energies (3 atoms, 288 k-points, bands at 3 k-points): 16 s on 16 vCPUs (AMD EPYC).", "Our DFT code, HSE06 single point (3 atoms, 288 k-points): 7 s on 16 vCPUs (AMD EPYC).", "Our DFT code, r²SCAN DFPT Γ-point phonons, permittivity and Born charges with their ground state (3 atoms, 450 k-points, 576-point k-mesh for the field's response in a reduced basis): 79 s on 4 vCPUs (AMD EPYC).", "pydefect, finite-size charge corrections, 4 runs: 2 to 3 s each on 4 vCPUs (Intel Xeon), summing to 9 s.", "Its runs, timed or not, include those on the perfect crystal, and the semilocal search for the defect's structures."]}}